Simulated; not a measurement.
{"formula": "SrCa3Ge2", "space_group": "Pmc2_1", "property": "Seebeck coefficient against doping and temperature", "of": {"carriers": "holes"}, "method": {"name": "Boltzmann equation at a constant relaxation time, on HSE06's bands with spin–orbit coupling, as our own script fitted them to its levels and r²SCAN's", "program": "The DFT code and BoltzTraP2 26.3.1", "known_error": "In our tests on 16 doped crystals with gaps under 1 eV in r²SCAN, it missed 66 measured coefficients by 20 μV/K in the median, and nine in ten by under 70. Our checks add no k-points between the lines that a note describes, so a value can occasionally be off by several times what they show, above all where many bands cross near an edge, as in a supercell."}, "notes": ["Each mass is that of one parabolic band with as many holes and the same conductivity or Seebeck coefficient. Those are of the holes alone, and count the undoped crystal's own among them.", "The values without an axis are for grains of all orientations side by side.", "While one sign of carrier conducts, the coefficient depends on how the relaxation time changes with energy, and not on its length. The second set of values has scattering in proportion to the density of states, which in doped crystals missed measurements by more, nearly always falling short, and sometimes had the wrong sign.", "The highest power factor is sought among the dopings of 10¹⁷ to 10²¹ per cm³ that give the coefficient the carriers' own sign, and leave the Fermi level within 0.5 eV of the gap.", "Doping only moves the Fermi level in the static crystal's bands, which is crude at 10²¹ per cm³. Phonon drag and polarons are left out, and whether the crystal can be so doped or so heated isn't calculated."], "caution": "Some of these results are doubtful; see the notes after them.", "values": {"net_doping_per_cm3": [1e+18, 1e+19, 1e+20, 1e+21], "seebeck_coefficient_microvolt_per_K": {"300 K": [470, 278, 116, 35], "600 K": [569, 373, 187, 67], "900 K": [258, 435, 251, 106]}, "seebeck_coefficient_with_scattering_by_density_of_states_microvolt_per_K": {"300 K": [406, 215, 70, -42], "600 K": [501, 307, 123, -32], "900 K": [-129, 344, 175, 3]}, "seebeck_coefficient_by_axis_microvolt_per_K": {"a": {"300 K": [503, 310, 145, 95], "600 K": [637, 445, 262, 141], "900 K": [-121, 508, 346, 184]}, "b": {"300 K": [478, 285, 115, 71], "600 K": [574, 379, 193, 108], "900 K": [null, 444, 273, 143]}, "c": {"300 K": [467, 274, 112, 3], "600 K": [560, 363, 174, 26], "900 K": [499, 418, 226, 60]}}, "conductivity_over_relaxation_time_1e18_per_ohm_m_s": {"300 K": [0.06, 0.58, 5.1, 21], "600 K": [0.045, 0.44, 4.0, 19], "900 K": [0.05, 0.3, 2.8, 16]}, "conductivity_over_relaxation_time_by_axis_1e18_per_ohm_m_s": {"a": {"300 K": [0.014, 0.14, 1.5, 18], "600 K": [0.015, 0.15, 1.5, 17], "900 K": [0.045, 0.15, 1.5, 15]}, "b": {"300 K": [0.013, 0.13, 1.1, 4.6], "600 K": [0.01, 0.098, 0.89, 4.9], "900 K": [0.016, 0.072, 0.66, 4.5]}, "c": {"300 K": [0.15, 1.5, 13, 40], "600 K": [0.11, 1.1, 9.5, 36], "900 K": [0.089, 0.68, 6.1, 29]}}, "undoped_seebeck_coefficient_microvolt_per_K": {"600 K": -252, "900 K": -229}, "undoped_seebeck_coefficient_with_scattering_by_density_of_states_microvolt_per_K": {"600 K": -587, "900 K": -400}, "undoped_seebeck_coefficient_by_axis_microvolt_per_K": {"a": {"600 K": -688, "900 K": -469}, "b": {"600 K": -526, "900 K": -448}, "c": {"600 K": 438, "900 K": 223}}, "undoped_conductivity_over_relaxation_time_1e18_per_ohm_m_s": {"600 K": 0.002, "900 K": 0.049}, "undoped_conductivity_over_relaxation_time_by_axis_1e18_per_ohm_m_s": {"a": {"600 K": 0.0029, "900 K": 0.074}, "b": {"600 K": 0.00078, "900 K": 0.023}, "c": {"600 K": 0.0022, "900 K": 0.05}}, "undoped_carriers_of_each_sign_per_cm3": {"600 K": 1.4e+16, "900 K": 4.8e+17}, "fermi_level_below_the_valence_band_top_eV": {"300 K": [-0.08, -0.01, 0.07, 0.27], "600 K": [-0.22, -0.1, 0.03, 0.24], "900 K": [-0.39, -0.22, -0.04, 0.19]}, "conductivity_mass_in_electron_masses": {"300 K": [0.47, 0.48, 0.55, 1.4], "600 K": [0.63, 0.64, 0.71, 1.5], "900 K": [0.93, 0.94, 1.0, 1.7]}, "seebeck_mass_in_electron_masses": {"300 K": [0.84, 0.85, 0.93, 1.2], "600 K": [0.91, 0.91, 0.92, 1.1], "900 K": [1.0, 1.0, 1.1, 1.3]}, "highest_power_factor_over_relaxation_time_1e10_W_per_m_K2_s": {"300 K": 7.0, "600 K": 14, "900 K": 21}, "doping_at_that_power_factor_per_cm3": {"300 K": 7e+19, "600 K": 1e+20, "900 K": 3e+20}, "seebeck_coefficient_at_that_power_factor_microvolt_per_K": {"300 K": 137, "600 K": 167, "900 K": 168}, "gap_of_these_bands_eV": 0.81}, "structure": {"cell": {"a": 4.894, "b": 9.051, "c": 7.909}, "sites": [["Sr", "2a", 0, 0.071, 0], ["Ca", "2a", 0, 0.33, 0.3693], ["Ca", "2b", 0.5, 0.1798, 0.6684], ["Ca", "2b", 0.5, 0.4262, 0.0429], ["Ge", "2a", 0, 0.3563, 0.7557], ["Ge", "2b", 0.5, 0.1489, 0.2795]], "relaxed_in": "r²SCAN", "starting_structure": "a calculated one from the Alexandria database"}, "ground_state": {"method": "r²SCAN", "program": "dft", "energy_above_hull_meV_per_atom": 6, "magnetic_order": "none"}, "notes_on_the_results": {"notes": ["The bands are r²SCAN's, corrected by a fit to HSE06's own levels at 38 k-points. Near the edges the fit misses a point that is left out of it by about 8 meV, on average.", "The bands have a gap of 0.81 eV, against a gap of 0.69 eV in r²SCAN with spin–orbit coupling. HSE06 was made self-consistent on a thin k-mesh, which can widen a narrow gap by about 0.05 eV.", "Within 0.3 eV of their top, the valence bands have maxima at Γ (one valley), at Γ (one valley, 0.26 eV lower) and at a point near k = (0.12, 0.5, 0) (2 valleys, 0.27 eV lower). Here k is in the reciprocal axes of the conventional cell. Valleys with a barrier of under 15 meV between them count as one. Where two bands cross, the interpolation can make the crossing look like a valley.", "The sums count the calculated bands' states within 1.2 eV of the band edges, with BoltzTraP2's limit on the Fermi function's argument (fd._FD_XMAX) set to 60. For the second set, our script finds the mean squared velocity at each energy in bins of 0.005 meV, on up to eight randomly shifted k-meshes.", "BoltzTraP2 interpolated the bands from 717 k-points that symmetry leaves distinct, and misses further points near the edges by about 1 meV. The crystal's lattice planes lie up to 9.1 Å apart, so each k-point near a band edge was put on a line of 12 across the zone, at right angles to those planes. As a check, the sums were repeated with lines of half as many, and with a Fourier series that is smoother from one line to the next, each time with other random shifts. That changes the given tables of Seebeck coefficients and conductivities by 4% or less, with a coefficient's size taken as at least 86 μV/K and at most 500. Any that it changes by over 5%, or doesn't give, is null, as is an axis's coefficient wherever its conductivity is. So is any mass or power factor that rests on one, or itself changes by over 10%, or whose best doping isn't settled.", "The undoped crystal's own electrons and holes change the coefficient by 10 μV/K or more up to 10¹⁸ per cm³ at 900 K, and the second set's often at heavier doping and lower temperature too. Those values hang on the gap, and on giving electrons and holes the same relaxation time.", "The undoped values hang on the gap, and the coefficient above all on the assumption that electrons and holes have the same relaxation time. At 600 K they hold only for a perfect crystal, since a real one's defects can outnumber so few carriers. At 300 K so few carriers cross the gap that they aren't given.", "The remaining notes are on the crystal's structure and ground state.", "At its size, the gap in r²SCAN is typically 20 to 40% too narrow, by our tests, and can be under half the real one."]}, "run_times": {"this_property": ["r²SCAN+SOC single point with band energies, 7 runs (12 atoms, 48 k-points): from 18 s (bands at 8 k-points) to 65 s (bands at 84 k-points) on 16 vCPUs, summing to 4.8 min.", "Gaussian-process model of a hybrid's correction to the bands, 3 runs: 1 to 3 s each on 4 vCPUs (AMD EPYC), summing to 6 s.", "HSE06+SOC single point with band energies, 3 runs (12 atoms, 18 k-points, light settings): from 92 s (bands at 9 k-points) to 2.1 min (bands at 12 k-points) on 32 vCPUs (AMD EPYC), summing to 5.4 min.", "r²SCAN+SOC single point with band energies, 5 runs (12 atoms, 48 k-points): from 2.6 min to 8.7 min (both of those: bands at 94 k-points) on 16 vCPUs (Intel Xeon), summing to 22 min.", "BoltzTraP2, band interpolation and Boltzmann transport, 3 runs (12 atoms, 34 bands): from 30 s to 46 s (both of those: 717 irreducible k-points) on 4 vCPUs (AMD EPYC), summing to 2.0 min.", "BoltzTraP2, band interpolation and search for valleys (12 atoms, 34 bands, 251 irreducible k-points): 10 s on 4 vCPUs (AMD EPYC).", "Together these used 10 vCPU-hours."]}}